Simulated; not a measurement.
{"formula": "Ba2Bi2O5", "space_group": "P2_1/c", "property": "point defect", "of": {"defect": "Pb on Bi's site"}, "method": {"name": "HSE06 supercell at one k-point, with the atoms relaxed from where r²SCAN left them after a search in PBEsol, and corrected for its size, with r²SCAN's changes of energy in a larger supercell of 108 atoms", "program": "VASP 6.6.1, with our DFT code for the band gap and the permittivities, and pydefect 0.10.1 for the correction", "known_error": "Only two deep acceptors' levels were checked, which were 0.06 and 0.13 eV deeper than measured; those tests had no larger supercell and no relaxation in the hybrid."}, "notes": ["Charges from +1 to −1 were calculated, in a supercell of 54 atoms whose images lie 9.7 Å apart. There, at one mean-value k-point, away from Γ, VASP relaxed twelve defect structures with PBEsol, and then, with r²SCAN, the best at each charge that the defect held. A relaxation stops, often at its first step in the second functional, once it is predicted to gain under 4 meV more in the first or 8 meV in the second, and that gain is counted. One that runs out of steps may have up to 50 meV left. The size correction (after Kumagai and Oba) uses a static permittivity of 16 to 69 by axis.", "Spin–orbit coupling is left out, and could move a level in the 6p shell of Pb by half an eV or more, though hardly one in its 6s shell.", "Only the nearest neighbours are listed, so longer bonds may be left out.", "In such a compound of Bi, HSE06's gap may be too wide as well as too narrow, and the levels' depths err with it.", "The remaining notes are on the crystal's structure and ground state.", "With spin–orbit coupling a gap in r²SCAN is usually too narrow, so it needn't be nearer the real one than the gap without."], "caution": "The crystal's structure or ground state is in some doubt; see the notes after the results.", "values": {"host_band_gap_eV": 3.01, "stable_charges": [1, -1], "transition_levels": [{"charges": "+1/-1", "above_valence_band_eV": 0.97, "below_conduction_band_eV": 2.04}]}, "structure": {"cell": {"a": 7.415, "b": 7.543, "c": 6.167, "beta": 100.4}, "sites": [["Ba", "4e", 0.3664, 0.0759, 0.2243], ["Bi", "4e", 0.1293, 0.6199, 0.2298], ["O", "2a", 0, 0, 0], ["O", "4e", 0.3089, 0.7313, 0.961], ["O", "4e", 0.3138, 0.0874, 0.7567]], "relaxed_in": "r²SCAN", "starting_structure": "a calculated one from the Materials Project"}, "ground_state": {"method": "r²SCAN", "program": "our DFT code", "energy_above_hull_meV_per_atom": 0, "magnetic_order": "none"}, "notes_on_the_results": {"notes": ["VASP then relaxed the perfect cell and four of the defect's structures in HSE06, on the same lattice. The perfect cell's atoms moved by up to 0.03 Å, which gained 0.07 eV, and the defect's structures were given the same moves beforehand. The valence-band top is the perfect cell's highest level, moved by r²SCAN's step from its k-point to the true top. The gap of 3.01 eV is HSE06's by our DFT code on r²SCAN's structure, plus the 0.07 eV by which relaxing widened it at the cell's k-point. These values leave out spin–orbit coupling, which narrows the ground state's gap by 0.12 eV.", "With r²SCAN, VASP also relaxed the states that are stable or nearly so in a larger supercell, of 108 atoms whose images lie 12.9 Å apart, and corrected them likewise. That changed their energies by −0.05 eV at +1, +0.06 eV at 0 and −0.03 eV at −1. HSE06 wasn't run in that cell, and its energies at those charges are given the same changes.", "As the Fermi level rises through the gap, the defect's charge goes from +1 to −1. (+1/−1) lies 0.97 eV above the valence-band top and 2.04 eV below the conduction-band bottom. It takes more than one electron at once (negative U), and there the charge 0 lies 0.32 eV higher.", "Counting from the valence-band top, the study from r²SCAN's energies, in HSE06's gap of 2.94 eV on r²SCAN's structure, has (+1/−1) at 0.96 eV.", "At a charge of −1, it has 4 O at 2.14 to 2.58 Å, where Bi had 4 O at 2.06 to 2.45 Å. At a charge of +1, it has 5 O at 2.09 to 2.29 Å, where Bi had 4 O at 2.06 to 2.45 Å, and lies 0.3 Å off the site, and one O atom has moved 1.0 Å towards the defect's site.", "The defect's own relaxation in HSE06 gained 0.04 eV at +1, 0.03 eV at 0 and 0.01 eV at −1.", "The following capture's numbers are only for information, and aren't settled, since one of its two states isn't counted as stable. At a charge of 0 the defect can capture an electron from the conduction-band bottom, which frees 2.36 eV. The atoms then move, by 3.6 amu^½ Å in mass-weighted distance, and give 0.87 eV to phonons, so the emission peaks at 1.49 eV. Of that relaxation, 0.32 eV is the correction for the cell's size, mostly for the ions' polarisation beyond it. The motion and its forces are only those within the cell. By the forces that set off that motion, the phonons' mean energy is 47 meV, and so the Huang–Rhys factor is 19. That makes the band 0.48 eV wide at half its height in the cold, and 0.56 eV at 300 K. The two states' parabolas cross 0.63 eV up, which is the classical barrier to capture without light. Any error in HSE06's gap passes into these energies. This capture is at the level (0/−1), 0.65 eV above the valence-band top and 2.36 eV below the conduction-band bottom. That isn't among the levels above, since the state at a charge of 0 misses being stable by 0.32 eV where it comes nearest. In that state, with one unpaired electron and 67% of the atoms' spin on two O and one Pb, it has 4 O at 2.10 to 2.34 Å, where Bi had 4 O at 2.06 to 2.45 Å.", "The remaining notes are on the crystal's structure and ground state.", "Learned potentials relaxed some other structures of this formula and put them higher, and DFT didn't calculate them, so one may still be lower.", "Without spin–orbit coupling, a wide gap in r²SCAN of an oxide of Bi is typically within about 10% of the measured edge of absorption."]}, "run_times": {"this_property": ["Our DFT code, r²SCAN single point (18 atoms, 36 k-points): 12 s on 4 vCPUs (AMD EPYC).", "Our DFT code, HSE06 single point with band energies (18 atoms, 36 k-points, bands at 6 k-points): 2.6 min on 16 vCPUs (AMD EPYC).", "Our DFT code, r²SCAN single point with band energies (18 atoms, 60 k-points, bands at 4 k-points): 21 s on 4 vCPUs (AMD EPYC).", "Our DFT code, r²SCAN DFPT Γ-point phonons, permittivity and Born charges with their ground state (18 atoms, 48 k-points, further k-points of its own for the field's response): 74 s on 16 vCPUs (AMD EPYC).", "Our DFT code, r²SCAN DFPT Γ-point phonons with their ground state (18 atoms, 160 k-points): 1.9 min on 16 vCPUs (AMD EPYC).", "pydefect, finite-size charge corrections, 25 runs: 2 to 5 s each on 4 vCPUs (AMD EPYC), summing to 76 s.", "Its runs, timed or not, include those on the perfect crystal, and the semilocal search for the defect's structures."]}}